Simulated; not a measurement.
{"formula": "LaY2Ru2", "space_group": "P4/mbm", "property": "orbital make-up of the electronic states", "method": {"name": "r²SCAN, with Löwdin's projections of the states", "program": "our DFT code", "known_error": "In our tests on 61 crystals, our DFT code and VASP agreed within 0.05 eV on a centre and 1 point on a share nine times in ten, but another choice of orbitals often changes a share by 10 to 60% of itself, and typically moves a centre by 0.1 eV, or by 0.3 for an early metal's d and 0.7 for a metal's p."}, "notes": ["Our DFT code projects the states on free atoms' orbitals, made orthogonal by Löwdin's method, and our own script averages over energy, so counts and shares are approximate.", "A shell's centre is the mean energy of the middle 80% of its filled states, over all its element's atoms, and its marks are the means around their 10% and 90% points. Its count includes its share of the bonds, so a formally empty shell has one too.", "Energies are from the Fermi level, and states are counted down to −12 eV, or −17 for La 5d and Y 4d. A shell may have gaps between its marks, so its centre is a mean and needn't be a level. Weight in a distant band can pull a mark far out, and the centre too.", "Densities of states are of both spins, and are converged to about 5%, except beside narrow peaks and in dips. Those at the Fermi level are averaged over about 0.1 eV, so beside a steep edge they take in its tail.", "The rest of the states lies in shells that aren't named, such as most elements' outer s, or in no orbital, as between the atoms. Most metals' empty p shells aren't projected on, so their neighbours' counts and shares take in part of that weight.", "The d shells of La and Y are wide enough to take in part of the neighbours' states, so their weight in the filled states and at the Fermi level can be too high.", "The f shell of La is empty in the free atom, so its count is mixed in from other states, and its weight in the filled states and at the Fermi level depends much on the projection."], "structure": {"cell": {"a": 8.063, "c": 3.534}, "sites": [["La", "2a", 0, 0, 0], ["Y", "4h", 0.1422, 0.6422, 0.5], ["Ru", "4g", 0.3424, 0.8424, 0]], "relaxed_in": "r²SCAN", "starting_structure": "a calculated one from the Open Quantum Materials Database"}, "values": {"filled_shells": {"La 5d": {"electrons_per_atom": 2.3, "centre_eV": -2.0, "lower_mark_eV": -3.1, "upper_mark_eV": -0.6}, "La 4f": {"electrons_per_atom": 0.2, "centre_eV": -1.35, "lower_mark_eV": -2.5, "upper_mark_eV": -0.5}, "Y 4d": {"electrons_per_atom": 1.9, "centre_eV": -2.06, "lower_mark_eV": -3.1, "upper_mark_eV": -0.8}, "Ru 4d": {"electrons_per_atom": 7.6, "centre_eV": -1.73, "lower_mark_eV": -2.8, "upper_mark_eV": -0.9}}, "states_at_the_fermi_level_per_eV_per_atom": 0.46, "mean_states_per_eV_per_atom_in_ranges_from_the_fermi_level": {"−1.5 to 0 eV": 1.18, "−0.3 to 0 eV": 0.39, "0 to 0.3 eV": 0.61, "0 to 1.5 eV": 0.93}, "shares_at_the_fermi_level_percent": {"Y 4d": 30, "Ru 4d": 24, "La 5d": 21, "La 4f": 2, "the rest": 23}, "states_at_the_fermi_level_per_eV_per_atom_of_its_element": {"La 5d": 0.48, "La 4f": 0.049, "Y 4d": 0.34, "Ru 4d": 0.28}}, "ground_state": {"method": "r²SCAN", "program": "our DFT code", "energy_above_hull_meV_per_atom": 116, "magnetic_order": "none"}, "notes_on_the_results": {"notes": ["Within 1.5 eV of the Fermi level the density of states, per eV and atom and averaged over about 0.1 eV, is highest (2.33) at −1.25 eV. Within 1.5 eV of the Fermi level it is lowest (0.32) at −0.40 eV."]}, "run_times": {"this_property": ["Our DFT code, r²SCAN single point with density of states (10 atoms, 250 k-points, 1,216-point k-mesh for the density of states): 22 s on 16 vCPUs (AMD EPYC)."]}}